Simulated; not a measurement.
{"formula": "Sr2NpVO6", "space_group": "P2_1/c", "property": "relaxed structure and formation energy", "method": {"name": "r²SCAN", "program": "dft", "known_error": "On compounds of Pa to Cm in our tests, with or without rVV10, it missed over 50 measured formation enthalpies by 0.07 to 0.08 eV per atom and 147 volumes by 2.2% on average."}, "notes": ["A learned potential took the relaxation's first steps, and DFT finished it. No distortion of lower symmetry was looked for, except any that an order of spins or orbitals brings, so the crystal may be unstable against one.", "The values with spin–orbit coupling rest on a further run, with no atom moved and the spins started along c. All the others leave it out. With Pa to Cm we haven't tested the coupling's effect on the formation energy against measurement, and it can differ much between functionals and between programs.", "The hull is built from a list of measured and predicted phases of these elements, in the same method. Most of those were relaxed by a learned potential and then loosely by DFT, which in a few left the potential's cell as it was.", "In our tests the cohesive energies of 22 transition metals missed by 0.4 eV per atom on average, and a compound carries its elements' errors in proportion.", "In our tests the cohesive energies of Th to Cm missed by up to 1 eV per atom.", "A label such as O1 counts that element's sites, in the structure's order.", "Through its 9 O, Sr shares faces with 1 Np and 1 V, edges with 6 Sr, 3 Np and 3 V, and corners with 6 Sr. Through its 6 O, Np shares faces with 2 Sr, edges with 6 Sr, and corners with 6 V. Through its 6 O, V shares faces with 2 Sr, edges with 6 Sr, and corners with 6 Np.", "Our list of phases has no other structure of this formula, so none was compared.", "A partly filled 5f shell has several states in r²SCAN, and a calculation can end in one that is up to 0.1 eV per atom above the lowest, with another gap and another ranking of the magnetic orders.", "The moments on neptunium are the spins alone, without the orbital moment, which opposes the spin and is usually as large or larger. The real moments on neptunium, and their order, may be quite different, or they may vanish.", "Neptunium has no stable isotope, so this crystal is radioactive.", "r²SCAN can choose the wrong magnetic order, or give one to a crystal that really has none."], "structure": {"cell": {"a": 5.79, "b": 5.766, "c": 9.942, "beta": 125.37}, "sites": [["Sr", "4e", 0.2588, 0.0258, 0.7523], ["Np", "2a", 0, 0, 0], ["V", "2d", 0.5, 0, 0.5], ["O", "4e", 0.1901, 0.0139, 0.2599], ["O", "4e", 0.261, 0.7185, 0.0369], ["O", "4e", 0.3311, 0.2327, 0.0369]], "relaxed_in": "r²SCAN", "before_relaxation": {"source": "a calculated one from the Alexandria database", "space_group": "P2_1/c", "cell": {"a": 5.811, "b": 5.878, "c": 10.048, "beta": 125.29}, "sites": [["Sr", "4e", 0.2559, 0.0326, 0.7496], ["Np", "2a", 0, 0, 0], ["V", "2d", 0.5, 0, 0.5], ["O", "4e", 0.1872, 0.0156, 0.257], ["O", "4e", 0.2582, 0.7074, 0.0364], ["O", "4e", 0.3213, 0.2137, 0.0369]]}}, "values": {"formation_energy_eV_per_atom": -3.183, "energy_above_hull_meV_per_atom": 56, "cohesive_energy_eV_per_atom": 6.15, "band_gap_eV": 0.29, "gap_is_direct": false, "least_direct_gap_eV": 0.39, "density_g_per_cm3": 6.86, "volume_Å3_per_atom": 13.53, "magnetic_order": "ferromagnetic", "kind_of_order_is_decided_in_this_method": true, "net_moment_μB_per_formula_unit": 4.0, "formation_energy_with_spin_orbit_eV_per_atom": -3.197, "band_gap_with_spin_orbit_eV": 0.27, "dimensions_of_bonding": 3, "is_polar": false, "nearest_neighbours_Å": {"V–O": 1.97, "Np–O": 2.1, "Sr–O": 2.54}, "neighbours": {"Sr": "9 O at 2.54 to 3.14 Å [2 more O at 3.27 to 3.33 Å]", "Np": "6 O (2 at 2.10, 2 at 2.15 and 2 at 2.19 Å) [NpO₆ octahedron]", "V": "6 O (2 at 1.97, 2 at 1.99 and 2 at 2.06 Å) [VO₆ octahedron]", "O1": "1 V at 1.99 Å, 1 Np at 2.15 Å and 3 Sr (1 at 2.54, 1 at 2.69 and 1 at 3.14 Å)", "O2": "1 V at 2.06 Å, 1 Np at 2.10 Å and 3 Sr (1 at 2.57, 1 at 2.75 and 1 at 2.92 Å)", "O3": "1 V at 1.97 Å, 1 Np at 2.19 Å and 3 Sr (1 at 2.55, 1 at 2.78 and 1 at 2.87 Å)"}, "shortest_distances_of_other_pairs_Å": {"Sr–V": 3.39, "Sr–Np": 3.41}, "lowest_mixture_of_other_formulas": [{"formula": "Sr3V2O7", "space_group": "I4/mmm", "share_of_atoms": 0.6, "formation_energy_eV_per_atom": -3.045, "structure_is_from": "the Materials Project"}, {"formula": "SrNpO3", "space_group": "Pnma", "share_of_atoms": 0.25, "formation_energy_eV_per_atom": -3.433, "structure_is_from": "OQMD"}, {"formula": "NpO2", "space_group": "Fm-3m", "share_of_atoms": 0.15, "formation_energy_eV_per_atom": -3.689, "structure_is_from": "the Materials Project"}], "energy_above_that_mixture_meV_per_atom": 56}, "notes_on_the_results": {"notes": ["The formation energy is relative to fcc Sr (ferromagnetic in r²SCAN, unlike the real metal; the moments lower that metal by about 8 meV per Sr atom), α-Np, bcc V and O₂ molecules.", "The band gap is indirect, from the zone-boundary point k = (0.5, 0.5, −0.5) to the zone-boundary point k = (0.5, 0, 0). Both edges of the gap belong to the majority spin. The least direct gap within one spin lies at the zone-boundary point k = (0.5, 0.5, −0.5). r²SCAN puts the filled 5f levels of neptunium too high and the empty ones too low, so the real gap may be much wider than r²SCAN's, as it was by 1.5 to 2 eV in our tests of three dioxides. Here k is in the reciprocal axes of the conventional cell.", "Spin–orbit coupling changes the gap by at most a third, and on average narrows the direct gaps by under a third of the least one, so the bands are taken not to be inverted by it."]}, "run_times": {"relaxation_and_ground_state": ["The learned potential PET-OMat, first guess at the structure, which DFT may not use (20 atoms): 11 s on 4 vCPUs (Intel Xeon).", "r²SCAN single point, 2 runs (20 atoms): 29 s (72 k-points, light settings) and 9.8 min (36 k-points, spin-polarised) on 4 vCPUs (Intel Xeon).", "r²SCAN single point, 42 runs (spin-polarised): from 23 s (20 atoms, 72 k-points, light settings) to 28 min (80 atoms, 16 k-points, light settings) on 16 vCPUs, summing to 2.9 h.", "r²SCAN relaxation, 4 runs (spin-polarised): from 5.3 min (20 atoms, 72 k-points, 7 steps) to 15 min (80 atoms, 16 k-points, 7 steps) on 16 vCPUs (Intel Xeon), summing to 33 min.", "r²SCAN single point with band energies, 4 runs (20 atoms, spin-polarised): from 51 s (48 k-points, bands at 18 k-points) to 3.1 min (192 k-points, bands at 160 k-points) on 16 vCPUs (Intel Xeon), summing to 7.6 min.", "r²SCAN+SOC single point with band energies, 2 runs (20 atoms, 48 k-points): 4.0 min (bands at 18 k-points) and 16 min (with a search for the band edges over many further k-points) on 16 vCPUs (Intel Xeon).", "Together these used 63 vCPU-hours."]}}